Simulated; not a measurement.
{"subject": "A step of wet etching: the Si–Ge bond of SiH₂F–GeH₃, attacked in water by HF, with 3 further water molecules", "context": "The cluster is a free molecule that stands for one site of SiGe, with no lattice to hold it. The etchant is met in dilute HF. Clusters and etchants are crossed systematically, so this needn't be a workable etch, and one step's rate isn't a film's etch rate.", "cluster_smiles": "F[SiH2:1][GeH3:2]", "etchant_smiles": "[FH:3]", "numbered_atoms": "1 is the centre, 2 leaves it, and 3 or an atom like it attacks. Protons on N, O, S and halogens are free to move, so the names are of the starting forms.", "total_charge": 0, "method": {"search": "A learned potential (OrbMol-v2), with a correction for the solvent that we fitted to DFT, searched at random for the complexes, intermediates and saddles, with protons passing directly or by way of the other molecules. It kept only paths on which the named etchant breaks the named bond, though a water may bind the centre too, and which leave the cluster's other bonds whole. So an attack by another of the molecules, on another bond or on a capping group may be faster. Most of that search ran on a quicker network that we taught to copy the potential, which then refined the lowest. All structures are closed shells, so no path by way of radicals, or of the solid's own electrons and holes, was searched.", "structures_and_vibrations": "B3LYP-D4 in PySCF, in a C-PCM continuum of water with SMD's radii (but at least 2 Å for metals), then converged the lowest candidates, followed each saddle downhill to both its ends by relaxations in short steps, and gave the vibrations, by differences of its forces. Its basis is def2-SVP on H to F, and def2-TZVP on heavier atoms without the main groups' f functions, with diffuse functions on N, chalcogens and halogens. Every structure, vibration and energy here is from DFT or beyond. ", "energies": "Final energies are single points by PySCF, in the def2-TZVPD basis with density fitting, in SMD's continuum of water at 25 °C, with SMD18's radii for Br and I and at least 2 Å for each metal. Elements past Kr have def2's scalar-relativistic core potentials, and there is no other relativity, no spin–orbit coupling and no counterpoise correction. The second continuum is C-PCM, with 1.2 times the van der Waals radii (1.32 Å for H, and at least 2.4 Å for metals) and no surface tensions. The values in a vacuum are on the same structures. There most ions with two or more negative charges don't bind their last electrons, which only the basis holds in. CCSD(T) is a composite estimate of its basis limit in a vacuum, with ωB97M-V's solvation energy added: Hartree–Fock in quadruple zeta, MP2's correlation extrapolated from triple and quadruple zeta (both by PySCF), and Psi4's DLPNO-CCSD(T) less its local MP2 in triple zeta, with its normal cut-offs, but for a tight one on pairs and looser ones on triples. The bases are jun-cc-pV(n+d)Z for H, B to F and Al to Cl, cc-pwCVnZ for the d block, and aug-cc-pwCVnZ less its highest diffuse shell for the heavier p block, with core potentials from Cu on. The d block's outer cores and the heavier p block's d shells are correlated, and other cores are frozen. On 14 small reactions of ours, the local approximation was 0.014 eV (0.6% of their mean size) from canonical CCSD(T) on average, and at most 0.04 eV (3%), and bound every complex a little too weakly.", "charges_and_bond_orders": "Charges, Wiberg's bond orders (both in intrinsic atomic orbitals) and frontier levels are ωB97M-V's in SMD. Atoms are numbered by their lines in that point's own structure, and angles are in degrees.", "free_energies": "A free energy adds to each method's energy the zero-point and thermal terms of a rigid rotor and harmonic oscillator, with Grimme's free-rotor entropy for soft modes, at 1 mol/L. Each state is the lowest arrangement that was found for it, with no symmetry number or entropy of conformers, so values are for one bond. Changes of conformer and of hydrogen bonds, the moves of protons away from an intermediate's centre or within the reactants' and products' complexes, and a metal's uptake of water are all taken to be fast.", "barriers_and_rates": "The barrier is the largest rise in free energy along the path, from the separate reactants, their complex, or any intermediate that is reached before that rise's top. B3LYP-D4, with estimated thermal terms, judges which minima off the path are so reached. But where such a minimum seemed deep enough to raise the barrier, and its way in lay within about 30 kJ/mol of that top, ωB97M-V at 25 °C settles it for all methods. Every method's barrier is along the path that is lowest by ωB97M-V, which needn't be its own lowest. Rates are Eyring's, with no tunnelling or recrossing. The continuum is that of pure water at 25 °C at every temperature, which is a rough stand-in for a hot or concentrated bath, and its own entropy is counted in the energy. Bringing molecules together costs a gas's entropy here, so a barrier from the separate reactants probably grows too fast with temperature, by roughly 15 kJ/mol in 100 K, and these rates give no reliable activation energy."}, "known_errors": "These calculations missed their check against measurements, in every method. On 31 measured rates of molecules in water, ωB97M-V's barriers are 13 kJ/mol (17%) off on average, which is over a hundredfold in rate. It orders 49 of 53 clearly different pairs of molecules' rates rightly, but its differences are about as far off as the measured ones are large. Against 19 etch rates of Si, Ge and their compounds, each taken as one site's barrier, it's 27 kJ/mol (30%) off, and orders only 16 of 21 clear pairs rightly, so it doesn't predict selectivities. Its 22 activation energies are 30 kJ/mol (51%) too low on average. No molecule tested an oxidation, fluoride's attack on Si, or any bond of Si or Ge but Si–O, and nothing tested HfO₂, ZrO₂, a low-k film or any III–V compound but AlN. For bonds of Ge, ωB97M-V rightly makes SiGe slower than Si in TMAH, but with a barrier 40 kJ/mol (46%) too high. That of Ge in H₂O₂ is 57 (83%) too high, which wrongly makes it slower than Si there, though it really etches far faster. In our own tests, three new searches in place of the one, with an earlier and less thorough way of following them up, moved 102 barriers by 4 kJ/mol (6%) on average, 13 of them by over 10, and by at most 26. Converging and vibrating the structures again in a triple-zeta basis on every atom moved 21 smaller cases' barriers by 1.2 kJ/mol (1.4%) on average, and by at most 4. The forces leave out the grid's response. Adding it, on a finer grid, moved 34 structures' free energies by 0.3 kJ/mol on average (0.4% of a typical barrier), and by at most 3.", "separate_reactants": {"about": "The zero of every level is the cluster alone at 1 mol/L, and the etchant together with its waters at 1 mol/L, each in the continuum.", "cluster": {"centre": "Si2", "centre's_charge": 0.96, "centre's_neighbours": [{"atoms": "Si2–Ge3", "group": "GeH₃, which leaves", "length_ang": 2.388, "bond_order": 0.97, "charge": 0.2}, {"atoms": "Si2–F1", "group": "F", "length_ang": 1.641, "bond_order": 0.6, "charge": -0.6, "hydrogen_bonds_accepted": 0, "angle_from_the_leaving_atom": 109}, {"atoms": "Si2–H4", "group": "H", "length_ang": 1.482, "bond_order": 0.92, "charge": -0.16, "angle_from_the_leaving_atom": 113}, {"atoms": "Si2–H5", "group": "H", "length_ang": 1.482, "bond_order": 0.92, "charge": -0.16, "angle_from_the_leaving_atom": 113}], "highest_filled_eV": -10.091, "lowest_empty_eV": 0.988}, "etchant_with_its_waters": {"molecules": "HF + 3 H₂O", "highest_filled_eV": -11.694}}, "mechanism": "associative: the centre takes a new group, and the bond breaks afterwards", "lowest_path_found": [{"point": "the reactants' complex", "molecules": "GeSiH₅F + HF + 3 H₂O", "free_energy_at_25_C_kJ_per_mol": {"ωB97M-V": 25.3, "PBE0-D3(BJ)": 26.4, "r²SCAN-D4": 23.3, "LC-ωPBE-D3(BJ)": 26.0, "CCSD(T)": 31.5, "ωB97M-V in C-PCM": 32.2}, "energy_without_thermal_terms_by_ωB97M-V_kJ_per_mol": -23.0, "centre": "Si2", "centre's_charge": 0.95, "centre's_neighbours": [{"atoms": "Si2–Ge3", "group": "GeH₃, which leaves", "length_ang": 2.393, "bond_order": 0.97, "charge": 0.19}, {"atoms": "Si2–F1", "group": "F", "length_ang": 1.653, "bond_order": 0.57, "charge": -0.61, "hydrogen_bonds_accepted": 0, "angle_from_the_leaving_atom": 106}, {"atoms": "Si2–H8", "group": "H", "length_ang": 1.478, "bond_order": 0.92, "charge": -0.16, "angle_from_the_leaving_atom": 115}, {"atoms": "Si2–H9", "group": "H", "length_ang": 1.478, "bond_order": 0.92, "charge": -0.16, "angle_from_the_leaving_atom": 115}]}, {"point": "saddle 1", "what": "Between the two ends of its descents, Si2–F4 forms and H19 moves from F4 to O7.", "unstable_mode_per_cm": "86i", "that_mode_mostly_changes": ["Si2–F4", "F4–H19"], "free_energy_at_25_C_kJ_per_mol": {"ωB97M-V": 31.3, "PBE0-D3(BJ)": 31.8, "r²SCAN-D4": 26.9, "LC-ωPBE-D3(BJ)": 31.6, "CCSD(T)": 42.4, "ωB97M-V in C-PCM": 41.7}, "energy_without_thermal_terms_by_ωB97M-V_kJ_per_mol": -20.2, "centre": "Si2", "centre's_charge": 0.95, "centre's_neighbours": [{"atoms": "Si2–Ge3", "group": "GeH₃, which leaves", "length_ang": 2.388, "bond_order": 0.97, "charge": 0.19}, {"atoms": "Si2–F1", "group": "F", "length_ang": 1.676, "bond_order": 0.53, "charge": -0.64, "hydrogen_bonds_accepted": 0, "angle_from_the_leaving_atom": 102}, {"atoms": "Si2–F4", "group": "F", "length_ang": 2.346, "bond_order": 0.15, "charge": -0.6, "hydrogen_bonds_accepted": 2, "angle_from_the_leaving_atom": 81}, {"atoms": "Si2–H8", "group": "H", "length_ang": 1.477, "bond_order": 0.92, "charge": -0.17, "angle_from_the_leaving_atom": 117}, {"atoms": "Si2–H9", "group": "H", "length_ang": 1.477, "bond_order": 0.92, "charge": -0.17, "angle_from_the_leaving_atom": 117}], "other_changing_bonds": [{"atoms": "F4–H19", "length_ang": 1.242, "bond_order": 0.32}, {"atoms": "O7–H19", "length_ang": 1.124, "bond_order": 0.51}]}, {"point": "intermediate 1", "what": "an adduct", "molecules": "GeSiH₅F₂⁻ + H₃O⁺ + 2 H₂O", "free_energy_at_25_C_kJ_per_mol": {"ωB97M-V": 25.8, "PBE0-D3(BJ)": 27.6, "r²SCAN-D4": 25.9, "LC-ωPBE-D3(BJ)": 25.6, "CCSD(T)": 38.0, "ωB97M-V in C-PCM": 41.7}, "energy_without_thermal_terms_by_ωB97M-V_kJ_per_mol": -29.2, "centre": "Si2", "centre's_charge": 1.0, "centre's_neighbours": [{"atoms": "Si2–Ge3", "group": "GeH₃, which leaves", "length_ang": 2.402, "bond_order": 0.94, "charge": 0.15}, {"atoms": "Si2–F1", "group": "F", "length_ang": 1.741, "bond_order": 0.45, "charge": -0.68, "hydrogen_bonds_accepted": 0, "angle_from_the_leaving_atom": 93}, {"atoms": "Si2–F4", "group": "F", "length_ang": 1.896, "bond_order": 0.33, "charge": -0.64, "hydrogen_bonds_accepted": 1, "angle_from_the_leaving_atom": 89}, {"atoms": "Si2–H8", "group": "H", "length_ang": 1.483, "bond_order": 0.91, "charge": -0.19, "angle_from_the_leaving_atom": 120}, {"atoms": "Si2–H9", "group": "H", "length_ang": 1.485, "bond_order": 0.9, "charge": -0.2, "angle_from_the_leaving_atom": 120}]}, {"point": "saddle 2", "what": "Between the two ends of its descents, Si2–Ge3 breaks.", "unstable_mode_per_cm": "105i", "that_mode_mostly_changes": ["Si2–Ge3"], "free_energy_at_25_C_kJ_per_mol": {"ωB97M-V": 70.0, "PBE0-D3(BJ)": 71.7, "r²SCAN-D4": 64.3, "LC-ωPBE-D3(BJ)": 86.6, "CCSD(T)": 78.1, "ωB97M-V in C-PCM": 83.1}, "energy_without_thermal_terms_by_ωB97M-V_kJ_per_mol": 21.6, "centre": "Si2", "centre's_charge": 1.35, "centre's_neighbours": [{"atoms": "Si2–Ge3", "group": "GeH₃, which leaves", "length_ang": 2.929, "bond_order": 0.39, "charge": -0.26}, {"atoms": "Si2–F1", "group": "F", "length_ang": 1.639, "bond_order": 0.58, "charge": -0.58, "hydrogen_bonds_accepted": 1, "angle_from_the_leaving_atom": 88}, {"atoms": "Si2–F4", "group": "F", "length_ang": 1.661, "bond_order": 0.54, "charge": -0.63, "hydrogen_bonds_accepted": 0, "angle_from_the_leaving_atom": 172}, {"atoms": "Si2–H8", "group": "H", "length_ang": 1.467, "bond_order": 0.88, "charge": -0.2, "angle_from_the_leaving_atom": 86}, {"atoms": "Si2–H9", "group": "H", "length_ang": 1.47, "bond_order": 0.87, "charge": -0.18, "angle_from_the_leaving_atom": 72}], "other_imaginary_modes_counted_as_real_per_cm": ["99i"]}, {"point": "intermediate 2", "what": "an intermediate with the bond broken and a new group on the centre", "molecules": "SiH₂F₂ + GeH₃⁻ + H₃O⁺ + 2 H₂O", "free_energy_at_25_C_kJ_per_mol": {"ωB97M-V": 50.5, "PBE0-D3(BJ)": 57.3, "r²SCAN-D4": 48.4, "LC-ωPBE-D3(BJ)": 70.4, "CCSD(T)": 56.1, "ωB97M-V in C-PCM": 58.4}, "energy_without_thermal_terms_by_ωB97M-V_kJ_per_mol": 14.1, "centre": "Si2", "centre's_charge": 1.5, "centre's_neighbours": [{"atoms": "Si2–Ge3", "group": "GeH₃, which leaves", "length_ang": 3.638, "bond_order": 0.06, "charge": -0.34}, {"atoms": "Si2–F1", "group": "F", "length_ang": 1.618, "bond_order": 0.62, "charge": -0.57, "hydrogen_bonds_accepted": 1, "angle_from_the_leaving_atom": 84}, {"atoms": "Si2–F4", "group": "F", "length_ang": 1.615, "bond_order": 0.63, "charge": -0.58, "hydrogen_bonds_accepted": 0, "angle_from_the_leaving_atom": 167}, {"atoms": "Si2–H8", "group": "H", "length_ang": 1.464, "bond_order": 0.89, "charge": -0.18, "angle_from_the_leaving_atom": 78}, {"atoms": "Si2–H9", "group": "H", "length_ang": 1.465, "bond_order": 0.89, "charge": -0.17, "angle_from_the_leaving_atom": 60}]}, {"point": "saddle 3", "what": "Between the two ends of its descents, H14 moves from O5 to Ge3 and H17 moves from O6 to O5.", "unstable_mode_per_cm": "413i", "that_mode_mostly_changes": ["O5–H17", "O6–H17"], "free_energy_at_25_C_kJ_per_mol": {"ωB97M-V": 58.1, "PBE0-D3(BJ)": 64.0, "r²SCAN-D4": 52.4, "LC-ωPBE-D3(BJ)": 77.1, "CCSD(T)": 67.8, "ωB97M-V in C-PCM": 66.3}, "energy_without_thermal_terms_by_ωB97M-V_kJ_per_mol": 25.1, "centre": "Si2", "centre's_charge": 1.48, "centre's_neighbours": [{"atoms": "Si2–Ge3", "group": "GeH₃, which leaves", "length_ang": 3.542, "bond_order": 0.08, "charge": -0.36}, {"atoms": "Si2–F1", "group": "F", "length_ang": 1.619, "bond_order": 0.62, "charge": -0.59, "hydrogen_bonds_accepted": 0, "angle_from_the_leaving_atom": 166}, {"atoms": "Si2–F4", "group": "F", "length_ang": 1.611, "bond_order": 0.63, "charge": -0.58, "hydrogen_bonds_accepted": 0, "angle_from_the_leaving_atom": 88}, {"atoms": "Si2–H8", "group": "H", "length_ang": 1.466, "bond_order": 0.88, "charge": -0.18, "angle_from_the_leaving_atom": 62}, {"atoms": "Si2–H9", "group": "H", "length_ang": 1.464, "bond_order": 0.89, "charge": -0.18, "angle_from_the_leaving_atom": 74}], "other_changing_bonds": [{"atoms": "O5–H14", "length_ang": 1.025, "bond_order": 0.67}, {"atoms": "O5–H17", "length_ang": 1.244, "bond_order": 0.39}, {"atoms": "O6–H17", "length_ang": 1.175, "bond_order": 0.45}]}, {"point": "the products' complex", "molecules": "SiH₄OF₂ + GeH₄ + 2 H₂O", "free_energy_at_25_C_kJ_per_mol": {"ωB97M-V": -78.9, "PBE0-D3(BJ)": -57.2, "r²SCAN-D4": -70.7, "LC-ωPBE-D3(BJ)": -68.3, "CCSD(T)": -73.4, "ωB97M-V in C-PCM": -74.5}, "energy_without_thermal_terms_by_ωB97M-V_kJ_per_mol": -126.4, "centre": "Si2", "centre's_charge": 1.46, "centre's_neighbours": [{"atoms": "Si2–Ge3", "group": "GeH₄, which leaves", "length_ang": 4.584, "bond_order": 0, "charge": 0.39}, {"atoms": "Si2–F1", "group": "F", "length_ang": 1.678, "bond_order": 0.53, "charge": -0.64, "hydrogen_bonds_accepted": 0}, {"atoms": "Si2–F4", "group": "F", "length_ang": 1.646, "bond_order": 0.58, "charge": -0.58, "hydrogen_bonds_accepted": 1}, {"atoms": "Si2–O5", "group": "OH₂", "length_ang": 2.02, "bond_order": 0.35, "charge": -0.71, "hydrogen_bonds_accepted": 0}, {"atoms": "Si2–H8", "group": "H", "length_ang": 1.469, "bond_order": 0.87, "charge": -0.21}, {"atoms": "Si2–H9", "group": "H", "length_ang": 1.469, "bond_order": 0.87, "charge": -0.21}]}], "barrier": {"at_25_C_kJ_per_mol": {"ωB97M-V": 70.0, "PBE0-D3(BJ)": 71.7, "r²SCAN-D4": 64.3, "LC-ωPBE-D3(BJ)": 86.6, "CCSD(T)": 78.1, "ωB97M-V in C-PCM": 83.1}, "range_over_the_methods_kJ_per_mol": 22.3, "that_range_as_percent_of_ωB97M-V's_barrier": 32, "by_ωB97M-V_it_runs": "from the separate reactants to saddle 2", "its_parts_by_ωB97M-V_kJ_per_mol": {"energy_in_a_vacuum": 85.0, "the_continuum": -63.4, "zero_point_energy": 3.5, "thermal_enthalpy": 2.2, "minus_T_times_entropy": 42.7}, "the_same_rise_by_the_structures'_B3LYP-D4_kJ_per_mol": 89.0}, "rates": [{"celsius": 25, "barrier_by_ωB97M-V_kJ_per_mol": 70.0, "log10_of_the_rate_per_second_with_1_mol_per_L_of_etchant": {"ωB97M-V": 0.5, "PBE0-D3(BJ)": 0.2, "r²SCAN-D4": 1.5, "LC-ωPBE-D3(BJ)": -2.4, "CCSD(T)": -0.9, "ωB97M-V in C-PCM": -1.8}, "log10_of_the_dilute_rate_constant_from_the_separate_reactants_by_ωB97M-V_L_per_mol_s": 0.5}, {"celsius": 80, "barrier_by_ωB97M-V_kJ_per_mol": 78.7, "log10_of_the_rate_per_second_with_1_mol_per_L_of_etchant": {"ωB97M-V": 1.2, "PBE0-D3(BJ)": 1.0, "r²SCAN-D4": 2.1, "LC-ωPBE-D3(BJ)": -1.2, "CCSD(T)": 0.0, "ωB97M-V in C-PCM": -0.7}}], "other_minima": [{"point": "intermediate 3", "what": "an adduct", "molecules": "GeSiH₇OF + HF + 2 H₂O", "free_energy_at_25_C_kJ_per_mol": {"ωB97M-V": 27.0, "PBE0-D3(BJ)": 30.1, "r²SCAN-D4": 30.1, "LC-ωPBE-D3(BJ)": 28.8, "CCSD(T)": 33.3, "ωB97M-V in C-PCM": 30.6}, "energy_without_thermal_terms_by_ωB97M-V_kJ_per_mol": -26.0, "centre": "Si2", "centre's_charge": 0.94, "centre's_neighbours": [{"atoms": "Si2–Ge3", "group": "GeH₃, which leaves", "length_ang": 2.39, "bond_order": 0.97, "charge": 0.18}, {"atoms": "Si2–F1", "group": "F", "length_ang": 1.682, "bond_order": 0.52, "charge": -0.64, "hydrogen_bonds_accepted": 0, "angle_from_the_leaving_atom": 101}, {"atoms": "Si2–O5", "group": "OH₂", "length_ang": 2.368, "bond_order": 0.19, "charge": -0.75, "hydrogen_bonds_accepted": 0, "angle_from_the_leaving_atom": 85}, {"atoms": "Si2–H8", "group": "H", "length_ang": 1.477, "bond_order": 0.92, "charge": -0.17, "angle_from_the_leaving_atom": 117}, {"atoms": "Si2–H9", "group": "H", "length_ang": 1.477, "bond_order": 0.92, "charge": -0.17, "angle_from_the_leaving_atom": 117}]}], "net_reaction": {"about": "That bond's reaction with the neutral reagent, between separate molecules in the continuum with no explicit water, each at 1 mol/L but for water, which is pure. Against eight measured equilibria, ωB97M-V's net reactions are 28 kJ/mol (109%) too favourable for the four in which HF replaces a borate's OH, and 6 (47%) off on average for the rest. Against the NBS tables (Wagman et al., J. Phys. Chem. Ref. Data 11, Suppl. 2, 1982), ωB97M-V in SMD hydrates a lone HF 14 kJ/mol (43%) too weakly, and a water 4 kJ/mol (16%) too strongly, which by itself makes the side with HF too high.", "smiles": "F + F[SiH2][GeH3] >> F[SiH2]F + [GeH4]", "free_energy_at_25_C_kJ_per_mol": {"ωB97M-V": -130.8, "PBE0-D3(BJ)": -113.3, "r²SCAN-D4": -129.2, "LC-ωPBE-D3(BJ)": -120.7, "CCSD(T)": -128.7, "ωB97M-V in C-PCM": -133.3}, "energy_without_thermal_terms_by_ωB97M-V_kJ_per_mol": -124.5}, "other_saddles_or_held_points": {"about": "These are the structures' own B3LYP-D4 energies, with no thermal terms, above the reactants' complex. None is on the paths above.", "list": [{"between": ["the reactants' complex", "intermediate 3"], "is_a_saddle": false, "energy_kJ_per_mol": 7.1, "changing_bonds_ang": ["Si–O 3.37"]}]}, "starts_in_the_search": 8744, "series": ["Si–GeH₃, with H or F on the centre, in which what changes is the number of F groups on the centre", "SiH₂F–GeH₃ with each etchant"], "structures_ang": {"the separate cluster": ["F -0.662 1.178 1.840", "Si -0.801 -0.129 0.857", "Ge 0.796 0.071 -0.906", "H -0.567 -1.313 1.717", "H -2.202 -0.131 0.372", "H 0.481 1.301 -1.776", "H 2.213 0.217 -0.321", "H 0.741 -1.195 -1.783"], "the reactants' complex": ["F 2.402 -0.211 -3.347", "Si 1.867 -0.412 -1.796", "Ge -0.519 -0.266 -1.912", "F 1.254 -0.729 0.849", "O 0.563 1.896 1.494", "O -0.870 -1.541 1.566", "O -1.873 0.830 2.221", "H 2.389 -1.740 -1.410", "H 2.521 0.684 -1.050", "H -0.946 0.049 -3.361", "H -1.054 0.846 -0.992", "H -1.171 -1.599 -1.497", "H 0.323 -1.125 1.148", "H 0.933 1.034 1.215", "H 0.527 2.422 0.680", "H -1.357 -0.698 1.811", "H -1.348 -1.911 0.805", "H -1.066 1.335 1.949", "H -2.576 1.137 1.627"], "saddle 1": ["F -2.433 -3.353 -0.058", "Si -1.514 -2.035 -0.534", "Ge -0.591 -1.300 1.542", "F -0.253 -0.225 -1.332", "O 1.542 2.583 0.232", "O 2.332 0.112 -0.596", "O -0.796 1.958 -0.606", "H -2.561 -1.186 -1.140", "H -0.594 -2.681 -1.491", "H -1.178 -2.106 2.724", "H -0.889 0.191 1.796", "H 0.941 -1.485 1.567", "H 1.424 -0.123 -0.897", "H 1.972 1.728 -0.036", "H 1.983 3.275 -0.286", "H -1.398 1.897 0.156", "H 2.491 -0.468 0.165", "H 0.105 2.305 -0.248", "H -0.583 0.913 -0.959"], "intermediate 1": ["F 0.705 3.469 0.885", "Si 0.004 2.331 -0.232", "Ge -0.711 0.868 1.533", "F -0.741 1.123 -1.488", "O 2.296 -1.094 -0.224", "O -1.572 -2.599 -0.201", "O 0.107 -1.213 -1.580", "H -0.932 3.337 -0.792", "H 1.305 2.085 -0.904", "H 0.382 -0.167 1.906", "H -1.976 0.041 1.190", "H -1.026 1.632 2.844", "H -0.261 -0.256 -1.578", "H 2.934 -0.485 -0.630", "H 2.053 -0.675 0.620", "H -1.179 -3.390 0.203", "H -1.838 -2.039 0.549", "H 0.992 -1.181 -1.065", "H -0.542 -1.787 -1.036"], "saddle 2": ["F -1.077 0.308 1.735", "Si -1.365 1.372 0.522", "Ge -1.949 -0.931 -1.191", "F -1.268 2.732 1.472", "O 2.515 1.005 -1.314", "O 1.317 -1.048 -0.388", "O 1.425 -0.969 2.149", "H -0.230 1.631 -0.369", "H -2.773 1.471 0.109", "H -1.439 -2.234 -1.940", "H -2.615 -0.202 -2.429", "H -3.257 -1.544 -0.547", "H 3.276 1.265 -0.767", "H 1.426 -1.842 2.574", "H 1.910 1.765 -1.278", "H 1.808 -0.212 -0.749", "H 0.343 -0.929 -0.586", "H 0.552 -0.583 2.350", "H 1.404 -1.055 0.647"], "intermediate 2": ["F -1.078 0.542 1.899", "Si -1.344 1.637 0.740", "Ge -1.726 -1.271 -1.412", "F -1.483 3.029 1.547", "O 2.411 1.059 -1.363", "O 1.313 -1.087 -0.404", "O 1.373 -0.942 2.176", "H -0.156 1.742 -0.110", "H -2.638 1.361 0.111", "H -1.869 -2.517 -2.390", "H -2.446 -0.214 -2.356", "H -2.993 -1.600 -0.511", "H 3.348 1.136 -1.116", "H 1.399 -1.807 2.617", "H 1.992 1.859 -1.007", "H 1.741 -0.233 -0.763", "H 0.300 -1.091 -0.699", "H 0.517 -0.552 2.424", "H 1.340 -1.051 0.617"], "saddle 3": ["F 3.024 0.581 1.257", "Si 1.584 0.978 0.633", "Ge -1.116 2.409 -1.160", "F 0.545 0.664 1.824", "O -2.034 -0.346 0.362", "O -0.670 -2.205 -0.367", "O 1.424 -2.435 1.174", "H 1.617 2.424 0.390", "H 1.347 0.090 -0.506", "H -1.017 3.873 -0.542", "H 0.117 2.565 -2.158", "H -2.242 2.760 -2.233", "H 0.150 -2.301 0.221", "H -1.709 0.523 -0.074", "H -2.948 -0.474 0.053", "H -0.350 -2.035 -1.270", "H -1.327 -1.293 -0.025", "H 2.239 -2.568 0.663", "H 1.367 -3.210 1.757"], "the products' complex": ["F -3.050 -1.614 1.367", "Si -1.418 -1.224 1.393", "Ge 1.221 -0.832 -2.334", "F -1.443 -0.511 -0.090", "O 0.548 -0.767 1.475", "O -0.827 2.222 -0.634", "O 1.030 1.799 1.329", "H -0.929 -2.609 1.410", "H -1.501 -0.293 2.528", "H 2.253 -1.121 -3.439", "H -0.166 -0.634 -2.967", "H 1.178 -2.022 -1.358", "H -1.182 1.315 -0.594", "H 1.112 -1.226 0.829", "H 0.790 0.217 1.421", "H 0.404 2.067 0.609", "H -1.565 2.790 -0.364", "H 1.915 2.004 0.990", "H 1.630 0.438 -1.571"], "intermediate 3": ["F -1.469 -0.035 -3.761", "Si -0.931 -0.573 -2.261", "Ge -0.660 1.500 -1.102", "F -1.521 -0.937 2.156", "O -0.180 -1.544 -0.236", "O 2.127 -0.338 0.758", "O 0.392 0.444 2.713", "H -2.076 -1.424 -1.878", "H 0.297 -1.279 -2.681", "H 0.827 1.769 -0.786", "H -1.430 1.511 0.233", "H -1.174 2.683 -1.954", "H 0.189 1.385 2.581", "H -0.776 -1.403 0.527", "H 0.688 -1.195 0.069", "H -0.740 -0.337 2.409", "H 2.927 -0.827 1.008", "H 1.081 0.224 2.034", "H 2.428 0.376 0.172"]}, "run_times": ["search by a learned potential (OrbMol-v2) plus a model of solvation, 2 runs (11 to 19 atoms): 238 to 1,000 s each on 16 vCPUs (AMD EPYC, Intel Xeon).", "convergence of saddles, with the descents to their ends, by B3LYP-D4 in C-PCM water, in PySCF, 8 runs (19 atoms): 55 to 567 s each on 8 vCPUs (AMD EPYC, Intel Xeon).", "relaxation of the lowest candidates by B3LYP-D4 in C-PCM water, in PySCF, 6 runs (19 atoms): 77 to 313 s each on 8 vCPUs (AMD EPYC, Intel Xeon).", "vibrations by B3LYP-D4 in C-PCM water, in PySCF, 8 runs (19 atoms): 214 to 316 s each on 16 vCPUs (AMD EPYC, Intel Xeon).", "def2-TZVPD single points in PySCF, in four functionals in SMD water, and in ωB97M-V also in C-PCM and a vacuum, 15 runs (2 to 19 atoms): 11 to 433 s each on 4 vCPUs (AMD EPYC, Intel Xeon).", "search by a learned potential (OrbMol-v2) plus a model of solvation, 4 runs (2 to 8 atoms): 11 to 27 s each on 4 vCPUs (AMD EPYC).", "relaxation of the lowest candidates by B3LYP-D4 in C-PCM water, in PySCF, 5 runs (2 to 11 atoms): 12 to 117 s each on 4 vCPUs (AMD EPYC).", "vibrations by B3LYP-D4 in C-PCM water, in PySCF, 5 runs (2 to 11 atoms): 7 to 113 s each on 4 vCPUs (AMD EPYC)."]}